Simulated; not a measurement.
{"formula": "NaZn2GaSe4", "space_group": "I-42m", "property": "effective masses", "method": {"name": "r²SCAN+rVV10 without spin–orbit coupling or phonons, as the bare bands' conductivity masses, averaged over each edge's carriers at 300 K", "program": "The DFT code and BoltzTraP2 26.3.1", "known_error": "In our tests against HSE06 with spin–orbit coupling, r²SCAN's mean masses were 8% off for the electrons of 12 semiconductors and 13% off for the holes of nine, which were mostly too light."}, "notes": ["A carrier's mass is the harmonic mean over directions.", "The distance to the next band is the least at one k-point, among the states within 0.1 eV of the edge.", "The remaining notes are on the crystal's structure and ground state.", "The gap in r²SCAN+rVV10 is typically 20 to 30% too narrow, by our tests."], "values": {"electron_mass_mₑ": 0.17, "electron_density_of_states_mass_mₑ": 0.16, "effective_density_of_conduction_states_at_300_K_per_cm3": 1.6e+18, "conduction_bottom_at": "Γ", "distance_to_the_next_conduction_band_eV": 1.42, "hole_mass_mₑ": 0.82, "hole_masses_by_direction_mₑ": {"in the ab plane": 0.94, "along c": 0.66}, "hole_density_of_states_mass_mₑ": 0.93, "effective_density_of_valence_states_at_300_K_per_cm3": 2.2e+19, "valence_top_at": "Γ", "distance_to_the_next_valence_band_eV": 0.05}, "structure": {"cell": {"a": 5.969, "c": 10.908}, "sites": [["Na", "2a", 0, 0, 0], ["Zn", "4d", 0, 0.5, 0.25], ["Ga", "2b", 0, 0, 0.5], ["Se", "8i", 0.2269, 0.2269, 0.3673]], "relaxed_in": "r²SCAN+rVV10", "starting_structure": "a calculated one, made by putting other elements into a structure from the Materials Project or the Crystallography Open Database and relaxing it with the learned potential PET-OMat"}, "ground_state": {"method": "r²SCAN+rVV10", "program": "dft", "energy_above_hull_meV_per_atom": 54, "magnetic_order": "none"}, "run_times": {"this_property": ["r²SCAN+rVV10 single point with band energies (8 atoms, 75 k-points, bands at 30 k-points): 7 s on 4 vCPUs (AMD EPYC).", "r²SCAN+rVV10 single point with band energies, 5 runs (8 atoms, 75 k-points): from 14 s (bands at 149 k-points) to 33 s (bands at 320 k-points) on 16 vCPUs (Intel Xeon), summing to 95 s.", "BoltzTraP2, band interpolation and Boltzmann transport (8 atoms, 4 bands, 571 irreducible k-points): 14 s on 4 vCPUs (Intel Xeon).", "Together these used 27 vCPU-minutes."]}}